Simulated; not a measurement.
{"formula": "Tl2OsBr4F2", "space_group": "C2/m", "property": "relaxed structure and formation energy", "method": {"name": "r²SCAN+rVV10", "program": "our DFT code"}, "notes": ["The values with spin–orbit coupling rest on a further run, with no atom moved and the spins started along c. All the others leave it out. In our tests on six compounds, our DFT code and VASP differed by 0.01 eV per atom on average in the coupling's effect on the formation energy.", "The hull is built from a list of measured and predicted phases of these elements, in the same method. Most of those were relaxed by a learned potential and then loosely by DFT, which in a few left the potential's cell as it was.", "In our tests the cohesive energies of 22 transition metals missed by 0.4 eV per atom on average, and a compound carries its elements' errors in proportion.", "Without spin–orbit coupling, which lowers free atoms of Tl, Pb, Bi and Po, the cohesive energy is too high.", "The formation energy is relative to hcp Tl, hcp Os, solid Br₂ and F₂ molecules.", "Our list of phases has no other structure of this formula, so none was compared.", "Its gap is called direct or indirect in the zone of the magnetic cell, which is twice as large as the crystal's primitive cell and folds its bands.", "Without a U, the gap in r²SCAN+rVV10 of a compound with moments on an open d shell can be several times too narrow.", "With spin–orbit coupling a gap in r²SCAN+rVV10 is usually too narrow, so it needn't be nearer the real one than the gap without.", "The magnetic orders were compared without spin–orbit coupling, which is strong on Os, and can change which is lowest.", "r²SCAN+rVV10 can choose the wrong magnetic order, or give one to a crystal that really has none."], "caution": "Some of these results are doubtful; see the notes after them.", "values": {"formation_energy_eV_per_atom": -1.058, "energy_above_hull_meV_per_atom": 23, "cohesive_energy_eV_per_atom": 3.39, "band_gap_eV": 1.01, "gap_is_direct": false, "least_direct_gap_eV": 1.05, "density_g_per_cm3": 6.98, "volume_Å3_per_atom": 25.3, "magnetic_order": "antiferromagnetic", "kind_of_order_is_decided_in_this_method": true, "net_moment_μB_per_formula_unit": 0.0, "formation_energy_with_spin_orbit_eV_per_atom": -1.02, "band_gap_with_spin_orbit_eV": 0.87, "dimensions_of_bonding": 3, "is_polar": false, "nearest_neighbours_Å": {"Os–F": 1.91, "Os–Br": 2.5, "Tl–F": 3.03}, "neighbours": {"Tl": "1 F at 3.03 Å and 8 Br at 3.32 to 3.55 Å [2 more F at 3.64 Å]", "Os": "2 F at 1.91 Å (180° apart) and 4 Br at 2.50 Å [OsF₂Br₄ octahedron]", "Br": "1 Os at 2.50 Å and 4 Tl at 3.32 to 3.55 Å", "F": "1 Os at 1.91 Å and 1 Tl at 3.03 Å (Os–F–Tl 176°)"}, "lowest_mixture_of_other_formulas": [{"formula": "Tl2OsBr6", "space_group": "P4/mnc", "share_of_atoms": 0.583, "formation_energy_eV_per_atom": -0.6, "structure_is_from": "OQMD"}, {"formula": "TlOsF6", "space_group": "R-3", "share_of_atoms": 0.296, "formation_energy_eV_per_atom": -2.111, "structure_is_from": "our own calculations"}, {"formula": "TlBr", "space_group": "Pm-3m", "share_of_atoms": 0.111, "formation_energy_eV_per_atom": -0.954, "structure_is_from": "the Materials Project"}, {"formula": "Os", "share_of_atoms": 0.009}], "energy_above_that_mixture_meV_per_atom": 23}, "structure": {"cell": {"a": 11.273, "b": 7.244, "c": 5.671, "beta": 100.48}, "sites": [["Tl", "4i", 0.3341, 0, 0.6957], ["Os", "2a", 0, 0, 0], ["Br", "8j", 0.1004, 0.2465, 0.7997], ["F", "4i", 0.1347, 0, 0.2592]], "relaxed_in": "r²SCAN+rVV10", "before_relaxation": {"source": "a calculated one from the Alexandria database", "space_group": "C2/m", "cell": {"a": 11.749, "b": 7.515, "c": 6.529, "beta": 110.69}, "sites": [["Tl", "4i", 0.309, 0, 0.7425], ["Os", "2a", 0, 0, 0], ["Br", "8j", 0.0783, 0.2391, 0.815], ["F", "4i", 0.1534, 0, 0.2447]]}}, "notes_on_the_results": {"notes": ["DFT reaches this structure both by itself and after a learned potential has taken the relaxation's first steps. No distortion of lower symmetry was looked for, except any that an order of spins or orbitals brings, so the crystal may be unstable against one.", "The crystal's relaxation moved far from the starting structure.", "Through its 8 Br and 1 F, Tl shares faces with 2 Tl, edges with 6 Tl and 3 Os, and corners with 4 Tl and 3 Os. Through its 4 Br and 2 F, Os shares edges with 6 Tl, and corners with 6 Tl."], "on_the_method": {"known_error": "On compounds with a large volume per atom in our tests, it missed measured formation enthalpies by 0.06 eV per atom and volumes by 1.7% on average. Its competing phases and elements may have used any of our builds. Put on one zero, their energies agreed within 0.13 meV per atom in nine of ten, but about one magnetic run in fifty ended in another state."}}, "run_times": {"relaxation_and_ground_state": ["The learned potential PET-MAD, first guess at the structure, which DFT may not use (9 atoms): 22 s on 4 vCPUs (Intel Xeon).", "Our DFT code, r²SCAN+rVV10 single point, 8 runs (9 atoms): from 9 s (60 k-points, light settings) to 16 s (36 k-points, spin-polarised) on 4 vCPUs (Intel Xeon), summing to 1.9 min.", "Our DFT code, r²SCAN+rVV10 single point, 12 runs (spin-polarised): from 4 s (18 atoms, 30 k-points, light settings) to 16 s (18 atoms, 32 k-points, light settings) on 16 vCPUs, summing to 99 s.", "Our DFT code, r²SCAN+rVV10 relaxation, 7 runs (spin-polarised): from 4 s (9 atoms, 48 k-points, 2 steps) to 29 s (18 atoms, 96 k-points, 4 steps) on 16 vCPUs, summing to 87 s.", "Our DFT code, r²SCAN+rVV10 single point with band energies, 4 runs (18 atoms, spin-polarised): from 11 s (96 k-points, bands at 49 k-points) to 24 s (96 k-points, bands at 64 k-points) on 16 vCPUs, summing to 68 s.", "Our DFT code, r²SCAN+rVV10+SOC single point with band energies, 2 runs (18 atoms, 18 k-points): 30 s (bands at 13 k-points) and 32 s (with a search for the band edges over many further k-points) on 16 vCPUs (Intel Xeon).", "Together these used 93 vCPU-minutes."]}}